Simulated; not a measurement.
{"material": "In₀.₅Ga₀.₅As₀.₃₁₂₅P₀.₆₈₇₅/ZnS₀.₃₇₅Se₀.₆₂₅ on Ge(110)", "family": "junctions between semiconductors of different families", "design": {"substrate": "Ge", "face": "110", "first": "In0.5Ga0.5As0.3125P0.6875", "second": "ZnS0.375Se0.625"}, "junction": "In₀.₅Ga₀.₅As₀.₃₁₂₅P₀.₆₈₇₅/ZnS₀.₃₇₅Se₀.₆₂₅ on Ge(110)", "substrate": "Ge", "face": "110", "method": "VASP. Each layer is strained to the substrate's lattice and relaxed in r²SCAN+rVV10. Its band edges are HSE06's, plus the shift that spin–orbit coupling gives the valence edge in r²SCAN. A superlattice of the two, relaxed in r²SCAN, lines them up. An alloy's conduction edge is the centre of its lowest unfolded valley. Its valence edge comes from the centre of its cell's three top levels, split again by the standard three-band formula, with its parents' calculated splitting under this strain and the cell's own strength of spin–orbit coupling.", "check_against_measurements": {"summary": "Against 14 measured junctions between families, the barrier for holes missed by 0.38 eV on average and by up to 0.75. Ten have germanium or its tin alloy as one side, six of them from one laboratory, and all ten steps came out too large in size. Only two join a III–V to a II–VI, and both came out about 0.2 eV too small. The other two, with silicon and copper chloride, came out 0.6 eV too small, and silicon-rich layers were left out of these rules after that was seen. Ten were measured on (001), where the offset depends on the interface's make-up, and all were calculated on (110). Barriers for electrons missed by 0.34 on average, their changes were no better than predicting none, and the gaps weren't scored.", "properties": {"barrier for holes": {"bar": "missed, with values 0.38 eV off on average against a bar of 0.34, though its error in a change is 0.17 where predicting no change has 0.49", "least_change_taken_as_resolved": "0.65 eV"}}, "failed": {"barrier for electrons": "an error in a change of 0.34 eV, against a bar of 0.17 and 0.33 for predicting no change"}}, "limits": "The atoms are at rest and the interfaces abrupt. Each layer is taken as coherent and uniform, whether or not it could be grown so. This method's gaps are mostly too small, by up to about 0.3 eV in cubic III–V compounds, 0.5 in cubic II–VI ones and 0.9 in ZnO, so it can close a narrow gap that is really open. Real interfaces between families mix and dope each other, which is left out. Against the centre of the top levels in cells of 256 atoms, in r²SCAN without spin–orbit coupling, an alloy's valence edge was mostly within 0.04 eV, but up to 0.12 too low in alloys of very unlike anions, whose highest, partly localised level lay up to 0.18 above it. The small cell also mixes the valleys, so the conduction edge can lie 0.3 eV above the cell's lowest level, and is then uncertain by about 0.1.", "definition": "A barrier is the step in energy that a carrier meets in passing from the first layer into the second, as the mean of the superlattice's two interfaces. For electrons it is the second layer's conduction edge less the first's, and for holes the first layer's valence edge less the second's.", "barriers_eV": {"HSE06": {"electrons": 0.005, "holes": 0.86}, "HSE06 with spin–orbit coupling": {"electrons": 0.005, "holes": 0.852}}, "alignment_as_calculated": "of type I, with both carriers in the first layer, though its smaller barrier is near enough to zero for the method's error to change the type", "first_layer": {"material": "In0.5Ga0.5As0.3125P0.6875", "cell": "one special quasirandom structure of 32 atoms", "unstrained_a_by_Vegards_law_A": 5.725, "mean_strain_in_plane_percent": -1.31, "strain_along_growth_axis_percent": 0.77, "mean_tensile_stress_in_plane_GPa": -2.0, "mean_bond_lengths_A": {"Ga–As": 2.433, "Ga–P": 2.37, "In–As": 2.588, "In–P": 2.525}, "band_gap_eV": {"HSE06": 1.599, "HSE06 with spin–orbit coupling": 1.552}, "HSE06_valleys_above_conduction_edge_eV": {"Γ": [0.0], "L": [0.49, 0.51, 0.3, 0.29], "X": [0.53, 0.54, 0.3], "Δ": [0.57, 0.57, 0.32]}, "splitting_of_top_two_valence_bands_from_its_parents_under_this_strain_eV": 0.076, "small_cells_own_highest_level_above_the_valence_edge_eV": 0.044, "structure_before_relaxing": {"cell_A": [[7.99, 0.0, 0.0], [0.0, 11.3, 0.0], [0.0, 0.0, 8.161]], "symbols": ["In", "As", "Ga", "As", "Ga", "P", "In", "As", "In", "P", "In", "P", "In", "P", "In", "P", "Ga", "P", "Ga", "As", "Ga", "P", "Ga", "P", "In", "As", "Ga", "P", "Ga", "P", "In", "P"], "positions_A": [[0.0, 0.0, 1.02], [0.0, 1.412, 3.06], [1.998, 2.825, 3.06], [1.998, 4.238, 1.02], [0.0, 0.0, 5.1], [0.0, 1.412, 7.141], [1.998, 2.825, 7.141], [1.998, 4.238, 5.1], [0.0, 5.65, 1.02], [0.0, 7.062, 3.06], [1.998, 8.475, 3.06], [1.998, 9.888, 1.02], [0.0, 5.65, 5.1], [0.0, 7.062, 7.141], [1.998, 8.475, 7.141], [1.998, 9.888, 5.1], [3.995, 0.0, 1.02], [3.995, 1.412, 3.06], [5.993, 2.825, 3.06], [5.993, 4.238, 1.02], [3.995, 0.0, 5.1], [3.995, 1.412, 7.141], [5.993, 2.825, 7.141], [5.993, 4.238, 5.1], [3.995, 5.65, 1.02], [3.995, 7.062, 3.06], [5.993, 8.475, 3.06], [5.993, 9.888, 1.02], [3.995, 5.65, 5.1], [3.995, 7.062, 7.141], [5.993, 8.475, 7.141], [5.993, 9.888, 5.1]]}, "structure_after_relaxing": {"cell_A": [[7.99, 0.0, 0.0], [0.0, 11.3, 0.0], [0.0, 0.0, 8.159]], "symbols": ["In", "As", "Ga", "As", "Ga", "P", "In", "As", "In", "P", "In", "P", "In", "P", "In", "P", "Ga", "P", "Ga", "As", "Ga", "P", "Ga", "P", "In", "As", "Ga", "P", "Ga", "P", "In", "P"], "positions_A": [[-0.038, 0.031, 1.007], [-0.003, 1.478, 3.173], [2.084, 2.746, 3.099], [1.987, 4.114, 1.116], [-0.036, 0.021, 5.108], [-0.117, 1.367, 7.019], [2.023, 2.704, 7.103], [2.094, 4.232, 5.007], [-0.052, 5.687, 1.064], [-0.115, 7.211, 3.075], [1.997, 8.591, 3.097], [2.111, 9.996, 1.002], [-0.082, 5.648, 5.068], [-0.001, 7.09, 7.136], [2.047, 8.542, 7.092], [1.998, 10.104, 5.112], [4.041, 0.036, 1.054], [4.008, 1.365, 3.072], [5.915, 2.775, 3.132], [5.994, 3.99, 0.999], [4.027, 0.04, 5.074], [4.105, 1.261, 7.135], [5.954, 2.715, 7.054], [5.888, 4.111, 5.11], [4.036, 5.654, 1.002], [4.108, 7.081, 3.177], [5.993, 8.598, 3.098], [5.886, 9.882, 1.119], [4.075, 5.605, 5.115], [4.011, 6.973, 7.016], [5.957, 8.556, 7.105], [5.989, 9.994, 5.005]]}}, "second_layer": {"material": "ZnS0.375Se0.625", "cell": "one special quasirandom structure of 32 atoms", "unstrained_a_by_Vegards_law_A": 5.544, "mean_strain_in_plane_percent": 1.91, "strain_along_growth_axis_percent": -1.38, "mean_tensile_stress_in_plane_GPa": 2.6, "mean_bond_lengths_A": {"Zn–S": 2.364, "Zn–Se": 2.456}, "band_gap_eV": {"HSE06": 2.463, "HSE06 with spin–orbit coupling": 2.409}, "HSE06_valleys_above_conduction_edge_eV": {"Γ": [0.0], "L": [1.16, 1.17, 1.4, 1.4], "X": [1.37, 1.37, 1.37], "Δ": [1.5, 1.5, 1.49]}, "splitting_of_top_two_valence_bands_from_its_parents_under_this_strain_eV": 0.147, "small_cells_own_highest_level_above_the_valence_edge_eV": 0.007, "structure_before_relaxing": {"cell_A": [[7.99, 0.0, 0.0], [0.0, 11.3, 0.0], [0.0, 0.0, 7.752]], "symbols": ["Zn", "S", "Zn", "S", "Zn", "Se", "Zn", "S", "Zn", "Se", "Zn", "Se", "Zn", "Se", "Zn", "S", "Zn", "S", "Zn", "Se", "Zn", "Se", "Zn", "S", "Zn", "Se", "Zn", "Se", "Zn", "Se", "Zn", "Se"], "positions_A": [[0.0, 0.0, 0.969], [0.0, 1.412, 2.907], [1.998, 2.825, 2.907], [1.998, 4.238, 0.969], [0.0, 0.0, 4.845], [0.0, 1.412, 6.783], [1.998, 2.825, 6.783], [1.998, 4.238, 4.845], [0.0, 5.65, 0.969], [0.0, 7.062, 2.907], [1.998, 8.475, 2.907], [1.998, 9.888, 0.969], [0.0, 5.65, 4.845], [0.0, 7.062, 6.783], [1.998, 8.475, 6.783], [1.998, 9.888, 4.845], [3.995, 0.0, 0.969], [3.995, 1.412, 2.907], [5.993, 2.825, 2.907], [5.993, 4.238, 0.969], [3.995, 0.0, 4.845], [3.995, 1.412, 6.783], [5.993, 2.825, 6.783], [5.993, 4.238, 4.845], [3.995, 5.65, 0.969], [3.995, 7.062, 2.907], [5.993, 8.475, 2.907], [5.993, 9.888, 0.969], [3.995, 5.65, 4.845], [3.995, 7.062, 6.783], [5.993, 8.475, 6.783], [5.993, 9.888, 4.845]]}, "structure_after_relaxing": {"cell_A": [[7.99, 0.0, 0.0], [0.0, 11.3, 0.0], [0.0, 0.0, 7.732]], "symbols": ["Zn", "S", "Zn", "S", "Zn", "Se", "Zn", "S", "Zn", "Se", "Zn", "Se", "Zn", "Se", "Zn", "S", "Zn", "S", "Zn", "Se", "Zn", "Se", "Zn", "S", "Zn", "Se", "Zn", "Se", "Zn", "Se", "Zn", "Se"], "positions_A": [[0.004, 0.076, 1.035], [0.02, 1.467, 2.923], [1.998, 2.81, 2.907], [1.998, 4.209, 0.992], [0.072, 0.006, 4.768], [0.021, 1.459, 6.746], [1.998, 2.915, 6.762], [1.998, 4.217, 4.81], [0.074, 5.575, 0.976], [0.021, 7.042, 2.92], [1.998, 8.501, 2.966], [1.998, 9.935, 0.98], [0.002, 5.512, 4.825], [0.021, 7.04, 6.746], [1.998, 8.523, 6.693], [1.998, 9.937, 4.813], [3.991, 0.076, 1.035], [3.975, 1.467, 2.923], [5.993, 2.747, 2.962], [5.993, 4.219, 0.987], [3.923, 0.006, 4.768], [3.974, 1.459, 6.746], [5.993, 2.848, 6.694], [5.993, 4.217, 4.804], [3.921, 5.575, 0.976], [3.974, 7.042, 2.92], [5.993, 8.431, 2.902], [5.993, 9.94, 0.983], [3.993, 5.512, 4.825], [3.974, 7.04, 6.746], [5.993, 8.455, 6.764], [5.993, 9.942, 4.817]]}}, "superlattice_before_relaxing": {"cell_A": [[7.99, 0.0, 0.0], [0.0, 11.3, 0.0], [0.0, 0.0, 31.782]], "symbols": ["In", "As", "Ga", "As", "Ga", "P", "In", "As", "In", "P", "In", "P", "In", "P", "In", "P", "Ga", "P", "Ga", "As", "Ga", "P", "Ga", "P", "In", "As", "Ga", "P", "Ga", "P", "In", "P", "In", "As", "Ga", "As", "Ga", "P", "In", "As", "In", "P", "In", "P", "In", "P", "In", "P", "Ga", "P", "Ga", "As", "Ga", "P", "Ga", "P", "In", "As", "Ga", "P", "Ga", "P", "In", "P", "Zn", "S", "Zn", "S", "Zn", "Se", "Zn", "S", "Zn", "Se", "Zn", "Se", "Zn", "Se", "Zn", "S", "Zn", "S", "Zn", "Se", "Zn", "Se", "Zn", "S", "Zn", "Se", "Zn", "Se", "Zn", "Se", "Zn", "Se", "Zn", "S", "Zn", "S", "Zn", "Se", "Zn", "S", "Zn", "Se", "Zn", "Se", "Zn", "Se", "Zn", "S", "Zn", "S", "Zn", "Se", "Zn", "Se", "Zn", "S", "Zn", "Se", "Zn", "Se", "Zn", "Se", "Zn", "Se"], "positions_A": [[7.952, 0.031, 1.007], [7.987, 1.478, 3.173], [2.084, 2.746, 3.099], [1.987, 4.114, 1.116], [7.954, 0.021, 5.108], [7.873, 1.367, 7.019], [2.023, 2.704, 7.103], [2.094, 4.232, 5.007], [7.938, 5.687, 1.064], [7.875, 7.211, 3.075], [1.997, 8.591, 3.097], [2.111, 9.996, 1.002], [7.908, 5.648, 5.068], [7.99, 7.09, 7.136], [2.047, 8.542, 7.092], [1.998, 10.104, 5.112], [4.041, 0.036, 1.054], [4.008, 1.365, 3.072], [5.915, 2.775, 3.132], [5.994, 3.99, 0.999], [4.027, 0.04, 5.074], [4.105, 1.261, 7.135], [5.954, 2.715, 7.054], [5.888, 4.111, 5.11], [4.036, 5.654, 1.002], [4.108, 7.081, 3.177], [5.993, 8.598, 3.098], [5.886, 9.882, 1.119], [4.075, 5.605, 5.115], [4.011, 6.973, 7.016], [5.957, 8.556, 7.105], [5.989, 9.994, 5.005], [7.952, 0.031, 9.166], [7.987, 1.478, 11.332], [2.084, 2.746, 11.258], [1.987, 4.114, 9.275], [7.954, 0.021, 13.267], [7.873, 1.367, 15.178], [2.023, 2.704, 15.262], [2.094, 4.232, 13.166], [7.938, 5.687, 9.223], [7.875, 7.211, 11.234], [1.997, 8.591, 11.256], [2.111, 9.996, 9.161], [7.908, 5.648, 13.227], [7.99, 7.09, 15.295], [2.047, 8.542, 15.251], [1.998, 10.104, 13.271], [4.041, 0.036, 9.213], [4.008, 1.365, 11.231], [5.915, 2.775, 11.291], [5.994, 3.99, 9.158], [4.027, 0.04, 13.233], [4.105, 1.261, 15.294], [5.954, 2.715, 15.213], [5.888, 4.111, 13.269], [4.036, 5.654, 9.16], [4.108, 7.081, 11.336], [5.993, 8.598, 11.257], [5.886, 9.882, 9.278], [4.075, 5.605, 13.274], [4.011, 6.973, 15.175], [5.957, 8.556, 15.264], [5.989, 9.994, 13.164], [0.004, 0.076, 17.353], [0.02, 1.467, 19.241], [1.998, 2.81, 19.225], [1.998, 4.209, 17.31], [0.072, 0.006, 21.086], [0.021, 1.459, 23.064], [1.998, 2.915, 23.08], [1.998, 4.217, 21.127], [0.074, 5.575, 17.293], [0.021, 7.042, 19.238], [1.998, 8.501, 19.283], [1.998, 9.935, 17.298], [0.002, 5.512, 21.142], [0.021, 7.04, 23.064], [1.998, 8.523, 23.011], [1.998, 9.937, 21.131], [3.991, 0.076, 17.353], [3.975, 1.467, 19.241], [5.993, 2.747, 19.28], [5.993, 4.219, 17.305], [3.923, 0.006, 21.086], [3.974, 1.459, 23.064], [5.993, 2.848, 23.011], [5.993, 4.217, 21.121], [3.921, 5.575, 17.293], [3.974, 7.042, 19.238], [5.993, 8.431, 19.22], [5.993, 9.94, 17.301], [3.993, 5.512, 21.142], [3.974, 7.04, 23.064], [5.993, 8.455, 23.082], [5.993, 9.942, 21.135], [0.004, 0.076, 25.085], [0.02, 1.467, 26.973], [1.998, 2.81, 26.957], [1.998, 4.209, 25.042], [0.072, 0.006, 28.818], [0.021, 1.459, 30.796], [1.998, 2.915, 30.812], [1.998, 4.217, 28.859], [0.074, 5.575, 25.025], [0.021, 7.042, 26.97], [1.998, 8.501, 27.015], [1.998, 9.935, 25.03], [0.002, 5.512, 28.874], [0.021, 7.04, 30.796], [1.998, 8.523, 30.743], [1.998, 9.937, 28.863], [3.991, 0.076, 25.085], [3.975, 1.467, 26.973], [5.993, 2.747, 27.012], [5.993, 4.219, 25.037], [3.923, 0.006, 28.818], [3.974, 1.459, 30.796], [5.993, 2.848, 30.743], [5.993, 4.217, 28.853], [3.921, 5.575, 25.025], [3.974, 7.042, 26.97], [5.993, 8.431, 26.952], [5.993, 9.94, 25.033], [3.993, 5.512, 28.874], [3.974, 7.04, 30.796], [5.993, 8.455, 30.814], [5.993, 9.942, 28.867]]}, "superlattice_after_relaxing": {"cell_A": [[7.99, 0.0, 0.0], [0.0, 11.3, 0.0], [0.0, 0.0, 31.782]], "symbols": ["In", "As", "Ga", "As", "Ga", "P", "In", "As", "In", "P", "In", "P", "In", "P", "In", "P", "Ga", "P", "Ga", "As", "Ga", "P", "Ga", "P", "In", "As", "Ga", "P", "Ga", "P", "In", "P", "In", "As", "Ga", "As", "Ga", "P", "In", "As", "In", "P", "In", "P", "In", "P", "In", "P", "Ga", "P", "Ga", "As", "Ga", "P", "Ga", "P", "In", "As", "Ga", "P", "Ga", "P", "In", "P", "Zn", "S", "Zn", "S", "Zn", "Se", "Zn", "S", "Zn", "Se", "Zn", "Se", "Zn", "Se", "Zn", "S", "Zn", "S", "Zn", "Se", "Zn", "Se", "Zn", "S", "Zn", "Se", "Zn", "Se", "Zn", "Se", "Zn", "Se", "Zn", "S", "Zn", "S", "Zn", "Se", "Zn", "S", "Zn", "Se", "Zn", "Se", "Zn", "Se", "Zn", "S", "Zn", "S", "Zn", "Se", "Zn", "Se", "Zn", "S", "Zn", "Se", "Zn", "Se", "Zn", "Se", "Zn", "Se"], "positions_A": [[7.97, -0.013, 1.101], [7.977, 1.525, 3.194], [2.073, 2.799, 3.052], [1.986, 4.11, 1.021], [7.95, 0.074, 5.14], [7.869, 1.417, 7.053], [2.013, 2.763, 7.103], [2.086, 4.27, 4.986], [7.963, 5.691, 1.179], [7.871, 7.278, 3.118], [1.99, 8.647, 3.098], [2.098, 9.941, 0.933], [7.9, 5.686, 5.09], [7.985, 7.126, 7.154], [2.039, 8.58, 7.1], [1.989, 10.151, 5.125], [4.003, -0.019, 1.165], [3.994, 1.4, 3.102], [5.9, 2.829, 3.158], [5.99, 4.061, 1.064], [4.014, 0.088, 5.107], [4.093, 1.317, 7.152], [5.949, 2.759, 7.084], [5.879, 4.148, 5.145], [4.007, 5.666, 1.147], [4.103, 7.158, 3.25], [5.989, 8.672, 3.097], [5.883, 9.869, 1.067], [4.064, 5.644, 5.159], [4.002, 7.009, 7.058], [5.952, 8.591, 7.112], [5.982, 10.046, 5.022], [7.953, 0.073, 9.197], [7.985, 1.495, 11.382], [2.078, 2.769, 11.273], [1.982, 4.151, 9.294], [7.958, 0.07, 13.357], [7.878, 1.386, 15.306], [2.0, 2.754, 15.235], [2.09, 4.291, 13.156], [7.936, 5.728, 9.243], [7.872, 7.275, 11.235], [1.998, 8.646, 11.272], [2.108, 10.036, 9.17], [7.908, 5.703, 13.213], [7.997, 6.99, 15.366], [2.022, 8.455, 15.199], [1.998, 10.133, 13.317], [4.033, 0.08, 9.213], [4.005, 1.39, 11.232], [5.915, 2.799, 11.297], [5.99, 4.033, 9.183], [4.023, 0.09, 13.247], [4.094, 1.354, 15.253], [5.974, 2.745, 15.151], [5.897, 4.162, 13.245], [4.029, 5.696, 9.207], [4.111, 7.138, 11.37], [5.991, 8.663, 11.259], [5.88, 9.931, 9.277], [4.076, 5.656, 13.309], [3.999, 6.91, 15.281], [5.977, 8.45, 15.187], [5.99, 10.028, 13.194], [-0.03, 0.127, 17.265], [0.02, 1.432, 19.228], [1.997, 2.766, 19.246], [1.994, 4.19, 17.356], [0.072, -0.039, 21.061], [0.025, 1.421, 23.032], [2.007, 2.867, 23.067], [2.001, 4.183, 21.129], [0.057, 5.566, 17.194], [0.019, 6.982, 19.207], [1.996, 8.449, 19.28], [1.999, 9.991, 17.366], [0.005, 5.476, 21.125], [0.026, 7.003, 23.05], [2.007, 8.481, 23.003], [2.002, 9.893, 21.122], [4.017, 0.129, 17.242], [3.975, 1.433, 19.213], [5.993, 2.7, 19.249], [5.989, 4.13, 17.223], [3.928, -0.034, 21.058], [3.984, 1.415, 23.045], [5.997, 2.812, 22.986], [5.995, 4.18, 21.086], [3.932, 5.562, 17.17], [3.972, 6.981, 19.181], [5.991, 8.363, 19.23], [5.984, 9.943, 17.364], [3.996, 5.477, 21.106], [3.982, 7.0, 23.035], [5.998, 8.416, 23.076], [5.994, 9.896, 21.125], [0.011, 0.036, 25.048], [0.031, 1.437, 26.927], [2.012, 2.772, 26.931], [2.006, 4.171, 25.019], [0.074, -0.059, 28.735], [0.008, 1.428, 30.669], [2.018, 2.841, 30.771], [2.014, 4.172, 28.835], [0.081, 5.534, 25.006], [0.032, 6.989, 26.963], [2.01, 8.449, 26.99], [2.009, 9.9, 25.014], [0.013, 5.476, 28.888], [0.011, 7.129, 30.743], [2.027, 8.608, 30.8], [2.005, 9.9, 28.819], [4.006, 0.04, 25.076], [3.99, 1.433, 26.975], [6.006, 2.718, 27.003], [5.999, 4.179, 25.017], [3.935, -0.052, 28.804], [3.994, 1.347, 30.835], [5.976, 2.816, 30.787], [5.999, 4.172, 28.871], [3.928, 5.534, 24.994], [3.986, 6.994, 26.944], [6.005, 8.382, 26.953], [6.003, 9.897, 25.031], [4.007, 5.466, 28.852], [3.986, 7.086, 30.709], [5.966, 8.552, 30.917], [5.999, 9.901, 28.857]]}, "run_times": ["r²SCAN+rVV10 relaxation of a strained layer in VASP, 2 runs (32 atoms): 2,093 to 2,212 s each on 16 vCPUs (AMD EPYC).", "r²SCAN and HSE06 levels of a strained layer in VASP, 2 runs (32 atoms): 1,327 to 2,440 s each on 16 vCPUs (AMD EPYC, Intel Xeon).", "r²SCAN levels of a strained layer, without and with spin–orbit coupling, in VASP, 2 runs (32 atoms): 731 to 1,261 s each on 16 vCPUs (AMD EPYC).", "r²SCAN relaxation of the superlattice in VASP (128 atoms): 2,642 s on 60 vCPUs (AMD EPYC)."]}